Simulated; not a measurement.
{"formula": "Sc6RuGa2", "space_group": "P-62m", "property": "magnetic ground state among collinear orders", "method": {"name": "r²SCAN", "program": "dft", "known_error": "On metals with no moment on V to Ni or in an f shell in our tests, it told rightly whether a magnet has a net moment or is an antiferromagnet in 4 of 7, gave moments to 7 of 18 that have no magnetic order, and made weak magnets' moments several times too large. Its competing phases and elements may have used any of our builds. Put on one zero, their energies agreed within 0.13 meV per atom in nine of ten, but about one magnetic run in fifty ended in another state."}, "notes": ["The moments are spins alone, and a site's is that within a sphere whose radius is about 0.4 of its atom's shortest bond.", "A label such as Sc1 counts that element's sites, in the structure's order.", "The polarisation is averaged over about 0.1 eV."], "caution": "Some of these results are doubtful; see the notes after them.", "values": {"magnetic_order": "ferromagnetic", "kind_of_order_is_decided_in_this_method": false, "net_moment_μB_per_formula_unit": 0.48, "magnetisation_T": 0.03, "site_moments_μB": {"Sc1": 0.09, "Ga": -0.05}, "spin_polarisation_at_fermi_level_percent": 16, "list_of_orders": [{"order": "parallel spins", "energy_meV_per_magnetic_atom": 0}, {"order": "no moments", "energy_meV_per_magnetic_atom": 8.8}]}, "structure": {"cell": {"a": 7.621, "c": 3.712}, "sites": [["Sc", "3f", 0.4006, 0, 0], ["Sc", "3g", 0.7498, 0, 0.5], ["Ru", "1a", 0, 0, 0], ["Ga", "2d", "1/3", "2/3", 0.5]], "relaxed_in": "r²SCAN", "starting_structure": "a calculated one from the Alexandria database"}, "ground_state": {"method": "r²SCAN", "program": "dft", "energy_above_hull_meV_per_atom": 35}, "notes_on_the_results": {"notes": ["By their coarse meshes of k-points, the list's energies can be several meV off.", "The magnetic order is undecided, since the lowest states are too close to rank with confidence. One of them has no moments, and the values are for another. DFT often gives a metal weak moments that the real one lacks, so this one's may not be real.", "This is the lowest state found from seven collinear starts. The list's distances and energies, per magnetic atom, are from rougher runs with fewer k-points, on the structure relaxed from parallel spins. With the two compared states relaxed and with the full k-points, the best other state lies 3.4 meV per magnetic atom higher. The atoms that count as magnetic here are half of the Sc."]}}